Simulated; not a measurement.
{"defect": "a dangling bond on Ga, backed by two As and one O", "passivant": "Cl", "place": "0.7 Å into the GaAs from interface 1, the upper cation-terminated (001) face of GaAs under Al₂O₃", "stack": "Al₂O₃ on Ga-terminated GaAs(001)", "series": ["one dangling bond's passivants (at H115, a dangling bond on Ga, backed by two As and one O) in a stack of Al₂O₃ on Ga-terminated GaAs(001), by the passivant", "Cl on the dangling bonds in a stack of Al₂O₃ on Ga-terminated GaAs(001)"], "model": "The clean cell has 257 atoms and is 11.3 × 11.3 Å in the plane. It repeats 18 Å of GaAs and 13 Å of amorphous Al₂O₃, with no vacuum. The cell is a periodic stack of 18 Å of GaAs(001), at its own r²SCAN lattice in the plane, and 13 Å of amorphous Al₂O₃, of about 3.2 g/cm³. The channel's two faces have 31 Ga–O and 2 Ga–H bonds. The film has just enough oxygen to close every shell. The learned potentials NEP89 and PET-MAD melted the film and cooled it over about 140 ps, with restraints that kept the faces' chosen bonds, the layers and a small dipole, and kept it from crystallising. It was chosen from several such quenches for a clean gap and a weak field in the channel, in r²SCAN. r²SCAN made and undid 24 defects in it, to let it settle, and relaxed its atoms and its period. A real interface has many local structures, and this is only one model.", "method": "Plane-wave PAW DFT in our DFT code, with waves that fade out about a cutoff of 510 eV and end at 561, the one k-point (¼, ¼, ¼) and 0.01 eV of Gaussian smearing. The meta-GGA r²SCAN and the screened hybrid HSE06 each relaxed all the atoms, at a fixed lattice. The learned potential PET-MAD, which knows no charge, relaxed 12 starts of the bare defect and 42 with the passivant, and proposed their forms. Rough neutral single points, and then the relaxed states' orbitals, suggested which charges could be stable with the Fermi level between about -1.6 and 2.7 eV on HSE06's scale below. No charge past ±4 was tried, nor past ±2 in a cell that differs from the clean one only by an O atom or an added H. r²SCAN relaxed the likeliest forms, and any that were built by rule, with the charge +1, 0 or −1 when bare and 0 with the passivant. In each charge that the passivated one held, it also relaxed any new form among the lowest two that another learned potential found from those forms and 32 or more distortions. For the passivated defect that search had two rounds, whose starts and forms are counted together, repeats included. The second had more and other distortions, and handed up to twice as many forms to r²SCAN. HSE06 relaxed the lowest of them, and further starts. Each charge's lowest state was then solved again with a free spin and a search for lower electronic states. A charge counts only if it stays at the defect, and its periodic images are removed by this study's own solution of Komsa and Pasquarello's model for layered dielectrics. The single points are only of the charges that HSE06 holds. So small a cell can't show a shallow level. A layer's band edges are calculated apart, in the same functional on a k-mesh, and lined up by the potential at its inner atoms. They are the bulk material's, and lack a thin layer's confinement, though a monolayer's are those of the lone sheet. A crystal's have r²SCAN's shift from spin–orbit coupling, which nothing else has, and a glass's lie in the tails of its bands. No energy has vibrations or temperature.", "known_errors": "Against 10 measured activation energies of H₂'s reaction with dangling bonds and of the H's loss, with zero-point terms, HSE06 was 0.35 eV off on average (16% of their size). That missed our marks, but beat predicting no change between like cases. The others' mean misses were: HISS 0.36 eV (17%), r²SCAN 0.39 eV (18%). At the Si and Ge of a channel, its barriers counted from H₂ in the gas were on average 0.33 eV too low (21%), and its energies to free an H atom 0.48 eV too high (18%). Some of the measured barriers count from H₂ dissolved in the oxide, which could move that first error by 0.1 eV (6%) either way. Those are all in Si, SiGe, SiC or SiO₂, and no other material's, passivant's or step's energy was checked. r²SCAN's anharmonic X–H stretches were on average 2.6% from 12 measured ones, some of them on free surfaces. That failed our check, as it did no better between like cases than predicting no change. Against 10 measured levels of dangling bonds at Si and SiC under SiO₂, HSE06 was 0.58 eV off on average (28% of the gap). That failed our check, as it did no better between like cases than predicting no change. On Si its +1/0 levels were on average 0.31 eV too low (28%), and its 0/−1 levels 0.13 eV too high (12%). On SiC those of a C adatom over a second-layer C, which may not be the measured centre, were 2.01 eV too high (62%). Against 46 measured levels of main-group defects in bulk crystals, placed in the middle of such stacks' channels, HSE06 gave a value for 43, and was 0.13 eV off on average (7% of the gap). That missed our marks, but beat predicting no change between like cases. Against 24 measured levels of transition metals placed likewise, HSE06 was 0.18 eV off on average (13% of the gap). That passed our check. Against 9 measured levels in insulators, which are less surely assigned, HSE06 gave a value for 7, and was 0.54 eV off on average (8% of the insulator's calculated gap), mostly too low. That missed our marks, but beat predicting no change between like cases. Against 36 measured valence offsets at insulators, HSE06 was 0.73 eV off on average (36% of their size), mostly too low. That missed our marks, but beat predicting no change between like cases. HSE06's isotropic hyperfine couplings were a median of 22% from 9 measured ones. That missed our marks, but beat predicting no change between like cases. This stack's HSE06 barrier for holes from GaAs into amorphous Al₂O₃, as a mean over its interfaces, is 0.04 eV (1%) under the median of 3 laboratories' measurements, which span 0.7 eV. This stack's HSE06 barrier for electrons from the valence edge of GaAs into amorphous Al₂O₃, as a mean over its interfaces, is 0.83 eV (24%) under the median of 2 laboratories' measurements. A 4×4 k-mesh moved r²SCAN's formation energies of seven defects by up to 0.03 eV (about 1%) in a stack on Si that is 12 Å wide, and a Si vacancy's by 0.18 eV (about 5%) in one of 11 Å. The search for forms had one round unless the method says two, and it can miss a lower one, above all in a glass. After one round, a harder search put some charge over 0.1 eV lower in r²SCAN in 18 of 70 random defects, by 0.55 eV on average (19% of those formation energies) and up to 1.3. After two, a third round did so in 8 of 50 others, by 0.47 eV on average (23% of those formation energies) and up to 1.0. A state with fewer than two unpaired electrons had our DFT code's light search for lower electronic states, and its standard one lowered none of 180 such states. In 139 defects, VASP's r²SCAN levels on the same structures differed by 0.02 eV on average (0.8% of the first layer's HSE06 gap). In 73 cases drawn at random, a wider search from another seed found a passivated form over 0.1 eV lower in r²SCAN for 21, by up to 3.44 eV (74% of its binding energy). In 69 cases, VASP's r²SCAN binding energy on the same structures differed by 0.03 eV on average (0.5%).", "notes": ["The stack was built round an H atom at this site, so a larger passivant may have less room than one that was there as the insulator grew.", "In each charge the search preferred forms in which the passivant stays as a cap on that atom. One with other bonds can be lower.", "In HSE06 the passivant isn't only a cap, as it also bonds to other atoms: in charge 0, Al181. Such a charge's energies aren't those of one bond.", "Bare: In charge +1 the atoms ended in different forms in HSE06 and r²SCAN, so part of their difference is one of structure.", "With the passivant: No other charge was run, as no form had an orbital at the defect that could take one in that range. This cell can't show a shallow level."], "conventions": "Edges, levels and orbitals count from each functional's own valence edge of GaAs, where that layer comes nearest to the bare defect. A built-in field makes that edge vary with depth, which moves any energy that changes the charge. A binding energy is what it takes to remove the passivant, and a reaction energy is negative where passivation gives energy off. An energy at an edge or at mid-gap has the Fermi level there in GaAs, and each defect in its lowest held charge. Atoms keep their numbers in the clean stack, added ones follow those, and z runs across the layers. Each near atom is at its periodic image nearest the defect, so a bond may cross the cell's edge. An IAO charge is an atom's charge in our DFT code's intrinsic atomic orbitals.", "band_edges_eV": {"HSE06": {"GaAs": {"valence": 0.0, "conduction": 1.25}, "amorphous Al₂O₃": {"valence": -2.76, "conduction": 2.68}}, "HISS": {"GaAs": {"valence": 0.0, "conduction": 1.62}, "amorphous Al₂O₃": {"valence": -3.26, "conduction": 3.24}}, "TASK": {"GaAs": {"valence": 0.0, "conduction": 1.56}, "amorphous Al₂O₃": {"valence": -2.34, "conduction": 3.78}}, "r²SCAN": {"GaAs": {"valence": 0.0, "conduction": 0.85}, "amorphous Al₂O₃": {"valence": -2.14, "conduction": 2.24}}, "G₀W₀ from HSE06, in the bulk crystal, on HSE06's scale, with no like correction to the defect's levels": {"known_error": "G₀W₀'s edges aren't shown to be better than the hybrids'. It has no vertex terms or vibrations, its gap of Si is 1.41 eV, or 26% over the 1.12 measured at room temperature, and a start from r²SCAN made seven crystals' gaps 6 to 15% narrower.", "GaAs": {"valence": -0.58, "conduction": 0.91}}}, "binding_energy_eV": {"against a free Cl atom": {"with both in charge 0": {"HSE06": 3.5, "HISS": 3.62, "r²SCAN": 3.64}, "at the valence edge": {"HSE06": 2.35, "HISS": 2.22, "r²SCAN": 2.87}, "at mid-gap": {"HSE06": 2.98, "HISS": 3.03, "r²SCAN": 3.29}, "at the conduction edge": {"HSE06": 3.37, "HISS": 3.26, "r²SCAN": 3.64}}}, "reaction_energy_at_mid-gap_eV": {"exchanging atoms with Cl₂ molecules": {"HSE06": -1.67, "HISS": -1.83, "r²SCAN": -2.0}, "from HCl, giving off 1/2 H₂": {"HSE06": -0.69, "HISS": -0.81, "r²SCAN": -1.03}}, "effect on the gap of GaAs": {"bare, it has a deep level in the gap; with the passivant, it is neutral across the gap": ["HSE06", "HISS", "r²SCAN"]}, "lowest_held_charges_as_the_Fermi_level_rises_through_that_gap": {"bare": {"HSE06": ["+1", "−1"], "HISS": ["+1", "−1"], "TASK": ["+1", "0", "−1"], "r²SCAN": ["+1", "0"]}, "passivated": {"HSE06": ["0"], "HISS": ["0"], "r²SCAN": ["0"]}}, "charge_transition_levels_eV": {"bare": {"+1/0, which are never the lowest together in HSE06": {"HSE06": 1.15, "HISS": 1.4, "TASK": 1.02, "r²SCAN": 0.78}, "+1/−1": {"HSE06": 1.13, "HISS": 1.33, "TASK": 1.1, "r²SCAN": 0.85}, "0/−1, which are never the lowest together in HSE06": {"HSE06": 1.12, "HISS": 1.26, "TASK": 1.19, "r²SCAN": 0.92}}, "passivated": "No deep level was found."}, "agreement_of_the_functionals": {"spread_of_the_binding_energy_at_mid-gap": "0.31 eV, or 10% of HSE06's binding energy", "all_give_the_reaction_with_the_elements_one_sign": true, "all_give_one_effect_on_the_gap": true}, "bare_at_mid-gap_in_HSE06": [{"charge": "+1", "net_spin_moment_mu_B": 0, "atoms": [{"atom": "Ga103", "bonds_angstrom": {"O106": 1.853, "As92": 2.348, "As93": 2.398}, "bond_angles_degrees": [110.6, 118.6, 124.0], "iao_charge": 0.59, "iao_charge_in_the_clean_stack": 0.43}, {"atom": "O110", "bonds_angstrom": {"Al181": 1.739, "Ga98": 1.808}, "bond_angles_degrees": [151.2], "iao_charge": -0.88, "iao_charge_in_the_clean_stack": -0.82}, {"atom": "Al192", "bonds_angstrom": {"O189": 1.794, "O168": 1.856, "O135": 1.871, "O111": 1.881, "O255": 1.959}, "iao_charge": 1.31, "iao_charge_in_the_clean_stack": 1.28}], "broken_bonds_angstrom": {"O110–Al192": 3.1}, "largest_move_of_a_host_atom_angstrom": {"within 5 Å": 0.83, "beyond": 0.28}, "included_correction_for_periodic_images_eV": 0.04}], "passivated_in_HSE06": [{"charge": "0", "net_spin_moment_mu_B": 0, "atoms": [{"atom": "Cl258", "bonds_angstrom": {"Ga103": 2.308, "Al181": 2.345}, "bond_angles_degrees": [127.4], "iao_charge": -0.17}, {"atom": "Ga103", "bonds_angstrom": {"O106": 1.874, "Cl258": 2.308, "As92": 2.376, "As93": 2.425}, "bond_angles_degrees": [84.0, 106.7, 108.9, 113.0, 119.3, 122.4], "iao_charge": 0.51, "iao_charge_in_the_clean_stack": 0.43}], "new_bonds_angstrom": {"Ga103–Cl258": 2.31, "Al181–Cl258": 2.34}, "largest_move_of_a_host_atom_angstrom": {"within 5 Å": 0.4, "beyond": 0.11}, "included_correction_for_periodic_images_eV": 0.0, "near_atoms_angstrom": {"Cl258": [-0.42, -0.94, 0.53], "Ga103": [0.42, 0.94, -0.53], "O106": [1.31, 2.1, 0.63], "As93": [1.7, -0.67, -1.82], "As92": [-1.4, 2.16, -1.46], "O211": [-0.44, 0.97, 2.89], "Al181": [-1.05, -1.13, 2.78], "Al137": [0.43, 2.49, 2.24], "O242": [1.03, -1.39, 2.94], "O110": [-2.79, -1.3, 1.84], "Ga102": [2.82, -2.22, -0.37], "O112": [-1.09, 3.28, 1.34], "O105": [1.63, -3.37, 0.61], "Ga98": [-3.1, -2.39, 0.36], "As90": [-1.31, -3.5, -1.31], "Al200": [2.13, -2.7, 2.25], "Ga104": [2.87, 2.98, 0.04], "Ga87": [0.19, 3.54, -2.76], "O233": [-1.07, -2.92, 3.37]}}], "run_times": ["r²SCAN relaxation in our DFT code, 12 runs (256 to 257 atoms): 99 to 573 s each on 16 vCPUs (AMD EPYC, Intel Xeon).", "search of the defect's forms with the learned potential PET-MAD, 3 runs (256 to 257 atoms): 176 to 319 s each on 16 vCPUs (AMD EPYC, Intel Xeon).", "r²SCAN single point with a search for lower states in our DFT code, 4 runs (256 to 257 atoms): 109 to 255 s each on 32 vCPUs (AMD EPYC).", "r²SCAN rough single points on the proposed forms in our DFT code, 3 runs (256 to 257 atoms): 163 to 242 s each on 16 vCPUs (AMD EPYC, Intel Xeon 6975P-C).", "HSE06 relaxation in our DFT code, 2 runs (256 to 257 atoms): 25 to 29 s each on one H200.", "HSE06 single point with a search for lower states in our DFT code, 3 runs (256 to 257 atoms): 46 to 70 s each on one H200.", "HSE06 relaxation in our DFT code, 3 runs (256 to 257 atoms): 22 to 29 s each on one H100.", "HSE06 single point with a search for lower states in our DFT code, 2 runs (256 to 257 atoms): 51 s each on one H100.", "HISS single point with a search for lower states in our DFT code, 4 runs (256 to 257 atoms): 70 to 120 s each on one H200.", "TASK single point with a search for lower states in our DFT code, 4 runs (256 to 257 atoms): 106 to 202 s each on 32 vCPUs (AMD EPYC).", "r²SCAN relaxation in our DFT code, 5 runs (257 atoms): 14 to 17 s each on one H100.", "relaxations with a learned potential, and not DFT, 2 runs (257 atoms): 5 to 15 s each on one shared H100.", "r²SCAN single point with a search for lower states in our DFT code (257 atoms): 15 s on one H100.", "HISS single point with a search for lower states in our DFT code (257 atoms): 67 s on one H100."]}